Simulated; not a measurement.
{"formula": "Na2DyWO4(PO4)", "space_group": "Ibca", "property": "refractive index and optical absorption", "method": {"name": "r²SCAN by independent particles, moved to HSE06's gap, without excitons, local fields, phonons or spin–orbit coupling", "program": "our DFT code", "known_error": "We have no test with 4f electrons held in the core, and in our tests on 54 other crystals with direct gaps over 1.2 eV, it missed the refractive index measured below the gap by 3% on average."}, "notes": ["If p, d or f levels of W form a band edge, spin–orbit coupling mixes them, which can brighten a weak or forbidden transition, though not one that parity forbids, and can shrink the spread between polarisations. The 4f electrons of Dy are held in the core, so every transition from or to them is missing, and the real crystal can absorb light below these onsets.", "The onsets share the error of HSE06's gap. In our tests on 35 oxides of early transition metals to which it gave over 4 eV, HSE06's gap was always wider than the measured one, mostly an edge of absorption, by 1.0 eV on average.", "Coordinates of k are in the reciprocal axes of the conventional cell.", "The remaining notes are on the crystal's structure and ground state.", "Dy is calculated as trivalent, with its 4f electrons held in the core, so their moment and levels are left out. Its PAW file is pslibrary's, regenerated with an added f projector that was set by agreement with VASP.", "The gap in r²SCAN is usually too narrow, but the 4f levels that are left out, above all Pr's and Tb's, can really lie inside a wide gap, and make the real one narrower still.", "The ground state's values with spin–orbit coupling are our DFT code's without it, plus the changes that VASP finds in r²SCAN, since our DFT code can't add it with our PAW files that hold 4f electrons in the core."], "caution": "Some of these results are doubtful; see the notes after them.", "structure": {"cell": {"a": 6.885, "b": 12.09, "c": 17.962}, "sites": [["Na", "16f", 0.0068, 0.0512, 0.1544], ["Dy", "8d", 0.25, 0.3212, 0], ["W", "8e", 0, 0.25, 0.3215], ["P", "8d", 0.25, 0.0684, 0], ["O", "16f", 0.0393, 0.1295, 0.7677], ["O", "16f", 0.0749, 0.1476, 0.0071], ["O", "16f", 0.21, 0.227, 0.3784], ["O", "16f", 0.2393, 0.0074, 0.5684]], "relaxed_in": "r²SCAN", "starting_structure": "a calculated one from the Materials Project"}, "values": {"refractive_index_at_long_wavelengths": 1.7, "electronic_permittivity": 2.9, "refractive_index_at_589_nm": 1.73, "refractive_index_at_589_nm_by_polarisation": {"along a": 1.71, "along b": 1.75, "along c": 1.72}, "birefringence_at_long_wavelengths": 0.04, "birefringence_at_589_nm": 0.042, "abbe_number": 48, "onset_of_direct_absorption_at_1_per_μm_eV": 6.51, "onset_above_band_gap_eV": 0.05, "onset_of_direct_absorption_at_10_per_μm_eV": 6.76, "direct_absorption_at_589_nm_per_μm": 0, "efficiency_of_an_ideal_solar_cell_0.5_μm_thick_by_direct_absorption_percent": 0.0}, "ground_state": {"method": "r²SCAN", "program": "our DFT code", "energy_above_hull_meV_per_atom": 24, "magnetic_order_without_4f_moments": "none"}, "notes_on_the_results": {"notes": ["Every transition is moved up by 1.09 eV, which makes the least direct gap 6.48 eV, as in HSE06. That is also its band gap, to within 0.02 eV.", "The transition across r²SCAN's least direct gap, at the zone-boundary point k = (0, 0, 1), is weak: its Kane energy 2|p|²/m is 0.21 eV, as a mean over polarisations (0.63 along a, 0.00 along b and 0.00 along c). That is summed over the 2 transitions within about 0.03 eV of the lowest. The first transition at that point whose mean Kane energy is 1 eV or more lies 0.38 eV higher.", "Some polarisation reaches 1 per μm at 6.48 eV, and at 6.60 eV all of them do, a spread of 0.12 eV. By axis, it is first reached at 6.48 eV along a, 6.60 eV along b and 6.52 eV along c.", "Up to 13 eV, the mean ε₂, smoothed by 0.1 eV, has peaks of 3.9 at 7.2 eV, 2.5 at 8.8 eV and 4.6 at 10.7 eV.", "Spin–orbit coupling, which is left out, narrows the least direct gap by an estimated 0.05 eV, and may move the onsets by as much."]}, "run_times": {"this_property": ["Our DFT code, HSE06 single point with band energies (52 atoms, 16 k-points, bands at 4 k-points): 7.5 min on 32 vCPUs (AMD EPYC).", "Our DFT code, r²SCAN single point with independent-particle optics (52 atoms, 24 k-points, 12-point k-mesh for the optics, 390 bands, k·p interpolation between the k-points): 92 s on 16 vCPUs (AMD EPYC).", "Our DFT code, r²SCAN single point with independent-particle optics (52 atoms, 24 k-points, 1 k-point for the optics, 139 empty bands): 33 s on 16 vCPUs (AMD EPYC).", "Together these used 4.6 vCPU-hours."]}}